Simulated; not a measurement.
{"property": "binding energies and charge levels of a defect pair", "host": "bulk 2H-MoS₂", "formula": "MoS2", "space_group": "P6_3/mmc", "defect": "W on a site of Mo next to a vacancy of S", "symbol": "W_Mo–v_S", "method": "The defects' values and the gaps are calculated by DFT, and not measured. The main ones are the hybrid HSE06's, with r²SCAN's beside them where those were obtained. The program is the DFT code (and for some runs version 0.2.0), a plane-wave PAW code, at 420 eV, with one mean-value k-point in each supercell. In every functional the cell is held at the measured lattice, and the host's sites and the distances between them are r²SCAN's. At each charge r²SCAN relaxed many starts in the small cell (sites, bonds made or broken, spins and random moves), and the best of those in the main cell. HSE06 then relaxed the best few at the charges that might be stable, with further starts where a carrier might settle on one atom. Charged cells have Kumagai and Oba's correction (Phys. Rev. B 89, 195205), by our own code, with the static permittivity. Band edges are the perfect crystal's in the same functional, a hybrid's from a coarse mesh plus r²SCAN's change to a fine one, and they aren't shifted to the measured gap. As a check of the size, r²SCAN's lowest structures were relaxed again in the large cell. There is no spin–orbit coupling, dispersion term or vibrational energy. Each run's spin is collinear and fixed. Open shells with no net spin were tried only on dangling bonds in a covalent crystal, or where some moments had turned over by themselves. Holes on separate anions were mostly tried only with parallel spins, so their net spin is undecided.", "known_error": "Against 60 measured levels of pairs, most of them in Si and none a deep one in an oxide, this method's HSE06 missed by 0.09 eV on average and by at most 0.42, so close levels or spins may be in the wrong order, and 14 of the 60 came out metastable or at or beyond a band's edge. Against 18 measured binding energies HSE06 missed by 0.21 eV on average and by at most 0.74, nearly always binding too strongly. Other functionals' values weren't checked against measurements. Levels in wide-gap oxides and nitrides are probably less sure, since they move with the share of exact exchange. The large cell moved about 95% of r²SCAN's levels and bindings by 0.09 eV or less, though it tends to move a layered host's further. Searching 61 defects again, with three times the random moves, found a lower state in HSE06 for 5 of them, by 0.2 to 0.5 eV, and at 7 of 183 stable charges.", "definitions": "The two parts are nearest neighbours of their kinds of site, and an interstitial lies beside its partner or on an atom beside it. A binding energy is the separate parts' energy less the pair's, so it's positive where they attract. At a fixed charge the parts share it in the cheapest way that their counted states allow, which may leave a hole (h⁺) or an electron (e⁻) to the crystal. At a given Fermi level each has its own stable charge, and electrons come and go at that level. A neutral defect is the lowest of its neutral state and its charged ones with their carriers given to the crystal, at the band's edge or self-trapped. Each charge has the lowest sites, shape and spin that were found for it, so a level may join states on unlike sites. Levels are thermodynamic. Stable charges, structures and unlabelled values are HSE06's. A level at or just beyond an edge is of a localised state, and may lie inside the real gap, above all where HSE06's is too narrow. Another functional's values are for the same charges, from its own valence band, and may lie outside its own gap. They're left out where no such state was obtained in it, or its lowest isn't counted. A state isn't counted if a carrier has over 30% of its weight spread on the far half of the atoms, so shallow, hydrogen-like levels are missing, and such a donor or acceptor shows as charged across the gap. Nor is one in which the host breaks down at an extreme charge, by joining its anions with more holes than the parts bring or by further atoms leaving their sites, though most that have a milder charge's shape do count, as do most pairs with v_O at +2. Such states weren't searched in full. A state's energy is its cell's less the perfect cell's, with its electrons exchanged at the valence band's top and no reservoir for its atoms. Its nearest atoms are in Å from its middle. An atom's moment is the spin in its share of the cell, which can be a neighbour's dangling bond's. A small v is a vacancy.", "notes_with_values_in_HSE06_unless_they_name_another_method": [], "band_gap_eV": {"HSE06": 1.44, "r2SCAN": 1.0}, "binding_energies": {"at_fixed_charge": [{"reaction": "W_Mo(0) + v_S(0) → W_Mo–v_S(0)", "binding_eV": {"HSE06": -0.03, "r2SCAN": -0.03, "r2SCAN_in_the_large_cell": -0.03}}, {"reaction": "W_Mo(0) + v_S(-1) → W_Mo–v_S(-1)", "binding_eV": {"HSE06": -0.07, "r2SCAN": -0.05, "r2SCAN_in_the_large_cell": -0.05}}], "by_fermi_level_in_HSE06": [{"fermi_level": "the valence band's top", "reaction": "W_Mo(0) + v_S(0) → W_Mo–v_S(0)", "binding_eV": {"HSE06": -0.03}}, {"fermi_level": "mid-gap", "reaction": "W_Mo(0) + v_S(0) → W_Mo–v_S(0)", "binding_eV": {"HSE06": -0.03}}, {"fermi_level": "the conduction band's bottom", "reaction": "W_Mo(0) + v_S(-2) → W_Mo–v_S(-1) + e⁻", "binding_eV": {"HSE06": -0.09}}], "between_neutral_defects_in_HSE06": {"binding_eV": {"HSE06": -0.03}, "with_their_carriers_in_the_crystal": []}, "further_apart_in_r2SCAN": {"charge": 0, "about": "Some pairings beyond nearest neighbours, on the nearest pair's kinds of site, each relaxed once at its spin, with no search. A negative energy means that it's bound more strongly.", "pairings": [{"sites_apart_Å": 3.98, "energy_above_the_nearest_pair_eV": {"r2SCAN": -0.04}}, {"sites_apart_Å": 4.61, "energy_above_the_nearest_pair_eV": {"r2SCAN": -0.03}}, {"sites_apart_Å": 5.08, "energy_above_the_nearest_pair_eV": {"r2SCAN": -0.01}}]}}, "stable_charges_in_HSE06": [0, -1], "charge_transition_levels": [{"transition": "(0/-1)", "above_valence_band_eV": {"HSE06": 0.82, "r2SCAN": 0.65, "r2SCAN_in_the_large_cell": 0.63}, "below_conduction_band_in_HSE06_eV": 0.62}], "parts_alone": {"W_Mo": {"stable_charges_in_HSE06": [0], "charge_transition_levels": []}, "v_S": {"stable_charges_in_HSE06": [0, -1, -2], "charge_transition_levels": [{"transition": "(0/-1)", "above_valence_band_eV": {"HSE06": 0.78, "r2SCAN": 0.63, "r2SCAN_in_the_large_cell": 0.61}, "below_conduction_band_in_HSE06_eV": 0.66}, {"transition": "(-1/-2)", "above_valence_band_eV": {"HSE06": 1.41, "r2SCAN": 1.2, "r2SCAN_in_the_large_cell": 1.13}, "below_conduction_band_in_HSE06_eV": 0.02}]}}, "states": [{"method": "HSE06", "charge": 0, "stable_for_fermi_levels_eV": [0.0, 0.82], "net_spin_μB": 0, "structure": "One W lies on a 6-fold site of Mo, with 5 S at 2.35 to 2.38 Å. A 3-fold site of S is empty, 2.39 Å from the W.", "energy_eV": {"HSE06": -4522.136}, "of_which_Kumagai_Oba_correction_eV": 0, "nearest_atoms": ["W 0.00 -0.88 0.80", "S 0.00 0.89 2.35", "S -1.56 -1.85 2.31", "S 1.56 -1.86 2.31", "Mo 1.54 1.77 0.79", "S 1.54 -1.78 -0.77", "S -1.55 -1.78 -0.77", "Mo -1.54 1.77 0.79", "S 1.54 3.56 -0.78", "S -1.54 3.56 -0.78", "S 3.10 0.88 -0.78", "S -3.10 0.88 -0.78", "Mo 3.14 -0.92 0.77", "Mo -3.15 -0.92 0.77", "Mo 1.57 -3.68 0.74", "Mo -1.57 -3.68 0.74"]}, {"method": "HSE06", "charge": -1, "stable_for_fermi_levels_eV": [0.82, 1.44], "net_spin_μB": 1, "structure": "One W lies on a 6-fold site of Mo, with 5 S at 2.36 to 2.38 Å. A 3-fold site of S is empty, 2.36 Å from the W. Its largest moments, in μB, are 0.62 on Mo, 0.60 on Mo and -0.19 on W.", "energy_eV": {"HSE06": -4521.32}, "of_which_Kumagai_Oba_correction_eV": 0.219, "nearest_atoms": ["W 0.76 0.44 -0.79", "S -0.77 -0.44 -2.36", "S 2.39 -0.42 -2.30", "S 0.83 2.28 -2.30", "S 0.77 2.23 0.77", "S 2.32 -0.45 0.77", "Mo -0.70 -2.25 -0.83", "Mo -2.31 0.52 -0.83", "S -2.28 -3.11 0.75", "S -3.84 -0.41 0.75", "S 0.81 -3.13 0.78", "S -2.30 2.27 0.78", "Mo 2.40 -2.27 -0.77", "Mo -0.77 3.21 -0.77", "Mo 2.40 3.20 -0.74", "Mo 3.98 0.48 -0.74"]}, {"method": "HSE06", "charge": -2, "stable_for_fermi_levels_eV": null, "net_spin_μB": 0, "structure": "One W lies on a 6-fold site of Mo, with 5 S at 2.35 to 2.40 Å and 2 Mo at 2.98 to 2.99 Å. A 3-fold site of S is empty, 2.29 Å from the W.", "energy_eV": {"HSE06": -4519.607}, "of_which_Kumagai_Oba_correction_eV": 0.694}], "search": {"charges_tried": [-4, -3, -2, -1, 0, 1, 2], "r2SCAN_relaxations_in_the_small_cell": 349, "r2SCAN_relaxations_in_the_main_cell": 12, "HSE06_relaxations": 4}, "host_crystal": {"lattice": "measured (Physical Review B 65, 0921051, 2002), with the atoms relaxed in r²SCAN", "primitive_cell_Å": ["3.1690 0.0000 0.0000", "-1.5845 2.7444 0.0000", "0.0000 0.0000 12.3240"], "atoms_Å": ["Mo 0.0000 1.8296 3.0810", "Mo 1.5845 0.9148 9.2430", "S 0.0000 1.8296 7.6898", "S 1.5845 0.9148 4.6342", "S 1.5845 0.9148 1.5278", "S 0.0000 1.8296 10.7962"], "static_permittivity_in_r2SCAN_xx_yy_zz": [14.9, 14.9, 6.0], "supercells": {"small": {"atoms": 72, "nearest_image_Å": 11}, "main": {"atoms": 120, "nearest_image_Å": 12.7, "matrix": [[4, 0, 0], [0, -1, -1], [3, 5, 0]], "k_point": [0.23, 0.27, 0.25]}, "large": {"atoms": 240, "nearest_image_Å": 17.6}}}, "run_times": ["search of many r²SCAN relaxations, four at a time, in the small cell, 11 runs (71 to 72 atoms): 887 to 2,592 s each on 16 vCPUs (AMD EPYC).", "r²SCAN relaxation, in the main cell, 19 runs: 52 to 241 s each on 8 vCPUs (AMD EPYC).", "HSE06 band edges, in the primitive cell (6 atoms): 14 s on 32 vCPUs (AMD EPYC).", "r²SCAN band edges, in the primitive cell, 2 runs (6 atoms): 10 s each on 32 vCPUs (AMD EPYC).", "HSE06 relaxation, in the main cell, 5 runs: 6 to 12 s each on one H100.", "r²SCAN relaxation, in the large cell: 50 s on 32 vCPUs (AMD EPYC).", "r²SCAN relaxation, in the large cell, 2 runs: 6 to 10 s each on one H100."]}